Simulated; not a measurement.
{"material": "Al0.67Sc0.33N with Ge on 6.25% of the cation sites and compensating vacancies on 2.08% of the cation sites, stress-free", "series": ["Wurtzites with 3 Ge on cation sites and 1 cation vacancy, in a cell of 48 formula units, stress-free: the host changes", "Al0.67Sc0.33N with 3 X on cation sites and 1 cation vacancy, in a cell of 48 formula units, stress-free: the element X changes", "Al0.67Sc0.33N with 3n Ge on cation sites and n cation vacancies, in a cell of 48 formula units, stress-free: the number n changes"], "method": "Plane-wave PAW DFT in our DFT code, with static nuclei, in a neutral periodic cell of 48 formula units, Al28Sc16Ge3N48. Structures were searched with the learned potential PET-MAD, which also proposed the steps, and relaxed on r²SCAN+rVV10's forces at the k-point (¼, ¼, ¼). Values in r²SCAN, PBEsol and LDA are each relaxed again in that functional, on its own lattice, and HSE06's are single points on the r²SCAN+rVV10 structures. Energies, gaps and charges are taken on four k-points that include Γ, after a search for lower electronic states, which also tries spin in the main method, and in the others if the gap is narrow. A gap is between the last filled and the first empty level there, a defect's included. The smooth cutoff is centred at 570 eV, or 510 eV in HSE06. The cell's size and c/a are free, and it keeps its hexagonal shape. The cations are in one fixed quasi-random arrangement. Coordinations are Hoppe's effective ones, with their weighted bond lengths. The dopants' and vacancies' sites aren't searched again in the reversed state, so it can differ in energy. Uniform reversal is a climbing elastic band on which the columns of atoms along c are held in step. The atoms are otherwise free. A barrier is its top over the starting state. That top wasn't tested for a second unstable direction, so a lower way may lie beside it. The polarisation is half the charge that a reversal moves along c, by Berry phases. Those phases, and the images' and the reversed state's energies, are at (¼, ¼, ¼). The steepest slope is the field along c at which the band's own path would run downhill throughout. Nothing is relaxed in a field, so it only estimates the intrinsic coercive field. Real films switch by nuclei and moving walls, at lower fields. The free path holds no atoms, and its barrier depends on the cell's size. It was searched with PET-MAD, on which its way between the saddles rests. The other methods have only the saddle that is highest in the main one.", "known_errors": ["The checks against measurements give mean differences, for r²SCAN+rVV10 unless another method is named. Our marks were set beforehand. A value's is in brackets, and changes between compositions or stresses have to be within 50% of their size, with 80% going the right way.", "The polarisation, against the remanent one of AlScN, AlBN, AlYN, AlGdN, GaScN and ZnMgO films: 7% off on 15 values (mark 10%); the changes are 37% off; 6 of 6 go the right way. This met our marks.", "The steepest slope of a uniform reversal's energy against its polarisation, in stress-free cells, against alloy films' coercive fields: 4.0 times as large on 9 values (mark 50%). This missed our marks. In clamped AlScN it's 6 times. Films switch by nuclei and moving walls.", "That slope's relative changes, against those of coercive fields: the changes are 39% off; 12 of 14 go the right way. This met our marks.", "Barriers have no measured values. Other dopants weren't checked, nor the effects of vacancies.", "VASP's r²SCAN+rVV10 differs by 1% on 6 barriers (of 228 meV per formula unit on average).", "In undoped crystals, on 24 barriers (of 409 meV per formula unit on average), the differences from the RPA are 3% for r²SCAN+rVV10, 4% for r²SCAN, 8% for PBEsol, 4% for LDA and 2% for HSE06.", "The free path is searched twice, the second time harder, and the lower sound one is kept. ", "Our DFT code warns that the Berry phases' mesh is coarse, but 2×2×4 k-points changed 7 polarisations by 0.2% at most.", "Another quasi-random arrangement of the dopants changed 12 uniform barriers by 4% on average, and 19 meV per formula unit at most."], "starting_state": {"r²SCAN+rVV10": {"a_A": 3.268, "c_A": 5.001, "c_over_a": 1.53, "mean_u": 0.3978, "least_and_most_buckling_of_a_column_A": [0.04, 0.64], "volume_per_cation_site_A3": 23.13, "by_element": {"Al": {"coordination": 4.0, "bond_A": 1.905, "bader_charge_e": 2.49}, "Sc": {"coordination": 4.0, "bond_A": 2.079, "bader_charge_e": 1.89}, "Ge": {"coordination": 3.9, "bond_A": 1.875, "bader_charge_e": 2.05}, "N": {"coordination": 3.7, "bond_A": 1.941, "bader_charge_e": -2.21}}}, "gap_eV": {"r²SCAN+rVV10": 2.95, "HSE06": 3.79}}, "uniform_reversal": {"by the layered hexagonal structure": {"motion": "Each buckled layer flattens, and buckles the other way.", "barrier_meV_per_formula_unit": {"r²SCAN+rVV10": 102.6, "r²SCAN": 112.2, "PBEsol": 70.9, "LDA": 64.6, "HSE06": 102.3}, "polarisation_uC_per_cm2": {"r²SCAN+rVV10": 108.7, "r²SCAN": 109.4, "PBEsol": 107.1, "LDA": 107.5}, "steepest_slope_as_a_field_there_and_back_MV_per_cm": {"r²SCAN+rVV10": [14.7, 15.6], "r²SCAN": [15.8, 16.7], "PBEsol": [11.0, 11.8], "LDA": [10.5, 11.3]}, "reversed_state's_energy_meV_per_formula_unit": {"r²SCAN+rVV10": -1.2, "r²SCAN": -1.3, "PBEsol": -1.0, "LDA": -0.9}, "r²SCAN+rVV10": {"anions'_mean_travel_against_the_cations_A": 1.036, "effective_charge_of_an_anion_over_that_travel_e": -3.03, "images": {"charge_switched_uC_per_cm2": [0.0, 7.0, 17.5, 33.1, 55.5, 86.3, 112.8, 135.7, 165.2, 186.4, 200.9, 210.7, 217.4], "energy_meV_per_formula_unit": [0.0, 6.2, 26.6, 58.4, 89.0, 100.6, 100.2, 102.3, 88.9, 57.0, 25.4, 5.3, -1.2], "largest_force_left_eV_per_A": 0.04}}, "top": {"r²SCAN+rVV10": {"a_A": 3.42, "c_A": 4.359, "c_over_a": 1.275, "mean_u": 0.5232, "least_and_most_buckling_of_a_column_A": [-0.13, -0.01], "volume_per_cation_site_A3": 22.07, "by_element": {"Al": {"coordination": 4.3, "bond_A": 1.958, "bader_charge_e": 2.51}, "Sc": {"coordination": 4.7, "bond_A": 2.102, "bader_charge_e": 1.88}, "Ge": {"coordination": 3.9, "bond_A": 1.903, "bader_charge_e": 2.06}, "N": {"coordination": 4.2, "bond_A": 1.993, "bader_charge_e": -2.22}}}, "gap_eV": {"r²SCAN+rVV10": 2.38, "HSE06": 3.23}}}}, "lowest_free_path_found": {"search": "PET-MAD relaxed 10 paths, towards 1 reversed state. The one that was kept, by its r²SCAN+rVV10 top, began as the route by the layered hexagonal structure, taken by single columns. It has 17 high summits in PET-MAD, of which r²SCAN+rVV10 refined 1.", "barrier_meV_per_formula_unit": {"r²SCAN+rVV10": 64.6, "r²SCAN": 63.7, "PBEsol": 59.7, "LDA": 59.5, "HSE06": 62.3}, "r²SCAN+rVV10": {"barrier_eV_per_cell": 3.1, "barrier_over_the_lowest_uniform_one": 0.63, "columns_at_the_top": {"under a fifth of the way": 14, "on their way": 2, "over four fifths of the way": 8}}, "top": {"r²SCAN+rVV10": {"a_A": 3.3, "c_A": 4.921, "c_over_a": 1.491, "mean_u": 0.4741, "least_and_most_buckling_of_a_column_A": [-0.59, 0.58], "volume_per_cation_site_A3": 23.21, "by_element": {"Al": {"coordination": 3.9, "bond_A": 1.9, "bader_charge_e": 2.5}, "Sc": {"coordination": 4.1, "bond_A": 2.09, "bader_charge_e": 1.89}, "Ge": {"coordination": 3.9, "bond_A": 1.873, "bader_charge_e": 2.05}, "N": {"coordination": 3.6, "bond_A": 1.939, "bader_charge_e": -2.21}}}, "gap_eV": {"r²SCAN+rVV10": 2.87, "HSE06": 3.71}}}, "changes": {"from": "AlN with Sc on 33.3% of the cation sites, stress-free", "the barrier to uniform reversal by the layered hexagonal structure, in meV per formula unit": {"r²SCAN+rVV10": 20.8, "r²SCAN": 21.0, "PBEsol": 18.2, "LDA": 18.6, "HSE06": 22.0, "methods_agree_on_the_sign": "yes"}, "the barrier on the lowest free path found, in meV per formula unit": {"r²SCAN+rVV10": 4.6, "r²SCAN": 5.6, "HSE06": 5.4, "methods_agree_on_the_sign": "yes"}, "the polarisation that reverses by the layered hexagonal structure, in μC/cm²": {"r²SCAN+rVV10": -1.8, "r²SCAN": -1.9, "PBEsol": -1.3, "LDA": -1.1, "methods_agree_on_the_sign": "yes"}}, "r²SCAN+rVV10_structure_at_the_top_by_the_layered_hexagonal_structure": {"cell_A": [[10.259, 0.0, 0.0], [0.0, 11.846, 0.0], [0.0, 0.0, 8.718]], "fractional_positions": {"Al": "0.9975 0.0094 0.9631; 0.1567 0.2419 0.9630; 0.9989 0.1620 0.2190; 0.9957 0.0063 0.4705; 0.1579 0.2481 0.4679; 0.9946 0.1685 0.7140; 0.1606 0.4101 0.7213; 0.1582 0.9262 0.2227; 0.9989 0.5005 0.4670; 0.9918 0.6706 0.7127; 0.1595 0.9218 0.7106; 0.3284 0.1639 0.2182; 0.4990 0.4133 0.2125; 0.5028 0.2500 0.4647; 0.5071 0.7501 0.9582; 0.5088 0.9160 0.2196; 0.5059 0.7517 0.4767; 0.5113 0.9139 0.7154; 0.8341 0.2484 0.9720; 0.6694 0.1637 0.2274; 0.6721 0.9994 0.4671; 0.8333 0.2440 0.4636; 0.6688 0.1669 0.7093; 0.8403 0.9238 0.2275; 0.6644 0.4959 0.4698; 0.8334 0.7530 0.4712; 0.6754 0.6687 0.7070; 0.8371 0.9216 0.7068", "Sc": "0.1746 0.4104 0.2025; 0.9977 0.4981 0.9628; 0.1595 0.7628 0.9665; 0.1621 0.7527 0.4715; 0.3354 0.9911 0.9710; 0.5032 0.2470 0.9799; 0.3396 0.9981 0.4677; 0.3293 0.1667 0.7190; 0.4955 0.4173 0.7352; 0.3397 0.6636 0.2055; 0.3320 0.4935 0.4741; 0.3336 0.6634 0.7326; 0.6771 0.0034 0.9696; 0.8317 0.4123 0.2289; 0.8279 0.7576 0.9644; 0.6665 0.6653 0.2311", "Ge": "0.9965 0.6745 0.2164; 0.8349 0.4152 0.7072; 0.6679 0.4978 0.9700", "N": "0.9977 0.0046 0.2369; 0.1617 0.2331 0.2349; 0.9928 0.1668 0.4833; 0.1464 0.4079 0.4831; 0.9967 0.0052 0.7235; 0.1506 0.2485 0.7237; 0.9928 0.1673 0.9763; 0.1480 0.3963 0.9699; 0.9985 0.5178 0.2352; 0.1506 0.7587 0.2281; 0.9852 0.6609 0.4830; 0.1542 0.9279 0.4768; 0.9913 0.5012 0.7182; 0.1471 0.7590 0.7253; 0.9916 0.6692 0.9767; 0.1510 0.9333 0.9848; 0.3382 0.9954 0.2281; 0.5001 0.2447 0.2355; 0.3326 0.1764 0.4739; 0.5146 0.4084 0.4833; 0.3360 0.9845 0.7265; 0.5105 0.2412 0.7289; 0.3192 0.1666 0.9847; 0.5207 0.4171 0.9841; 0.3450 0.4915 0.2357; 0.5068 0.7604 0.2383; 0.3428 0.6754 0.4820; 0.5186 0.9125 0.4837; 0.3171 0.4914 0.7152; 0.5208 0.7520 0.7247; 0.3403 0.6970 0.9742; 0.5154 0.9057 0.9793; 0.6712 0.0001 0.2383; 0.8358 0.2380 0.2342; 0.6692 0.1653 0.4758; 0.8321 0.4122 0.4819; 0.6753 0.0038 0.7204; 0.8310 0.2546 0.7279; 0.6802 0.1723 0.9884; 0.8218 0.4108 0.9769; 0.6580 0.4916 0.2381; 0.8434 0.7598 0.2393; 0.6718 0.6628 0.4827; 0.8362 0.9182 0.4769; 0.6852 0.5055 0.7272; 0.8322 0.7569 0.7193; 0.6608 0.6553 0.9758; 0.8494 0.9252 0.9850"}}, "run_times": ["one route's r²SCAN+rVV10 relaxations and elastic bands in our DFT code, with starts and steps from PET-MAD (95 atoms): 791 s on 8 vCPUs (AMD EPYC).", "a search for paths with PET-MAD, and its r²SCAN+rVV10 saddles in our DFT code, 2 runs (95 atoms): 3,147 to 5,325 s each on 16 vCPUs (AMD EPYC).", "r²SCAN+rVV10 single points in our DFT code, with a search for lower electronic states and Bader charges (95 atoms): 420 s on 16 vCPUs (AMD EPYC).", "the phases, bands and saddle relaxed again in r²SCAN, in our DFT code, with steps from PET-MAD (95 atoms): 520 s on 8 vCPUs (AMD EPYC).", "r²SCAN single points in our DFT code, with a search for lower electronic states (95 atoms): 142 s on 16 vCPUs (AMD EPYC).", "the phases, bands and saddle relaxed again in PBEsol, in our DFT code, with steps from PET-MAD (95 atoms): 423 s on 8 vCPUs (AMD EPYC).", "PBEsol single points in our DFT code, with a search for lower electronic states (95 atoms): 51 s on 16 vCPUs (AMD EPYC).", "the phases, bands and saddle relaxed again in LDA, in our DFT code, with steps from PET-MAD (95 atoms): 439 s on 8 vCPUs (AMD EPYC).", "LDA single points in our DFT code, with a search for lower electronic states (95 atoms): 43 s on 16 vCPUs (AMD EPYC).", "HSE06 single points in our DFT code, with a search for lower electronic states (95 atoms): 48 s on one H200.", "r²SCAN+rVV10 single points in our DFT code, with a search for lower electronic states and Berry phases (95 atoms): 350 s on 16 vCPUs (AMD EPYC).", "r²SCAN single points in our DFT code, with a search for lower electronic states and Berry phases (95 atoms): 237 s on 16 vCPUs (AMD EPYC).", "PBEsol single points in our DFT code, with a search for lower electronic states and Berry phases (95 atoms): 74 s on 16 vCPUs (AMD EPYC).", "LDA single points in our DFT code, with a search for lower electronic states and Berry phases (95 atoms): 89 s on 16 vCPUs (AMD EPYC)."]}